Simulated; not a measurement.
{"formula": "Pb5S2I6", "space_group": "C2/m", "property": "orbital make-up of the electronic states", "method": {"name": "r²SCAN+rVV10, with Löwdin's projections of the states", "program": "our DFT code", "known_error": "In our tests on 61 crystals, our DFT code and VASP agreed within 0.05 eV on a centre and 1 point on a share nine times in ten, but another choice of orbitals often changes a share by 10 to 60% of itself, and typically moves a centre by 0.1 eV, or by 0.3 for an early metal's d and 0.7 for a metal's p."}, "notes": ["Our DFT code projects the states on free atoms' orbitals, made orthogonal by Löwdin's method, and our own script averages over energy, so counts and shares are approximate.", "A shell's centre is the mean energy of the middle 80% of its filled states, over all its element's atoms, and its marks are the means around their 10% and 90% points. Its count includes its share of the bonds, so a formally empty shell has one too.", "Energies are from the valence-band top, and states are counted down to −17 eV. A shell may have gaps between its marks, so its centre is a mean and needn't be a level. Weight in a distant band can pull a mark far out, and the centre too.", "The shares of the highest filled and the lowest empty state are means over any states that are degenerate with them. Those within 0.3 eV can differ, since a flatter band nearby can outweigh that state.", "The rest of the states lies in shells that aren't named, such as most elements' outer s, or in no orbital, as between the atoms.", "These states are calculated without spin–orbit coupling, which would split I 5p and Pb 6p.", "The remaining notes are on the crystal's structure and ground state.", "Without spin–orbit coupling, the gap in r²SCAN+rVV10 of a halide of Tl or Pb is typically about 10% too narrow.", "With spin–orbit coupling a gap in r²SCAN+rVV10 is usually too narrow, so it needn't be nearer the real one than the gap without."], "structure": {"cell": {"a": 14.4, "b": 4.451, "c": 14.642, "beta": 98.04}, "sites": [["Pb", "2a", 0, 0, 0], ["Pb", "4i", 0.127, 0, 0.4637], ["Pb", "4i", 0.216, 0, 0.7606], ["S", "4i", 0.281, 0, 0.5951], ["I", "4i", 0.1193, 0, 0.2036], ["I", "4i", 0.3633, 0, 0.0645], ["I", "4i", 0.4268, 0, 0.3557]], "relaxed_in": "r²SCAN+rVV10", "starting_structure": "a measured one from the Crystallography Open Database"}, "values": {"filled_shells": {"Pb 6s": {"electrons_per_atom": 1.9, "centre_eV": -6.87, "lower_mark_eV": -9.0, "upper_mark_eV": -1.5}, "Pb 6p": {"electrons_per_atom": 1.6, "centre_eV": null, "lower_mark_eV": null, "upper_mark_eV": -1.0}, "S 3p": {"electrons_per_atom": 4.6, "centre_eV": -1.77, "lower_mark_eV": null, "upper_mark_eV": -0.4}, "I 5p": {"electrons_per_atom": 5.3, "centre_eV": -1.57, "lower_mark_eV": -3.2, "upper_mark_eV": -0.5}}, "shares_within_0.3_eV_of_the_valence_band_top_percent": {"I 5p": 53, "S 3p": 29, "Pb 6s": 12, "Pb 6p": 6, "the rest": 1}, "shares_within_0.3_eV_of_the_conduction_band_bottom_percent": {"Pb 6p": 74, "I 5p": 8, "S 3p": 4, "Pb 6s": 3, "the rest": 11}, "shares_of_the_highest_filled_state_percent": {"S 3p": 42, "I 5p": 40, "Pb 6s": 11, "Pb 6p": 5, "the rest": 1}, "shares_of_the_lowest_empty_state_percent": {"Pb 6p": 76, "I 5p": 5, "Pb 6s": 4, "S 3p": 3, "the rest": 11}}, "ground_state": {"method": "r²SCAN+rVV10", "program": "our DFT code", "energy_above_hull_meV_per_atom": 0, "magnetic_order": "none"}, "notes_on_the_results": {"notes": ["Part of Pb 6p lies far down, among the s bands, which pull its lower mark down to −11.7 eV, and can pull its centre too, which comes out at −3.34 eV, so neither is given as a value.", "Part of S 3p lies far down, among the s bands, which pull its lower mark down to −5.4 eV, so that isn't given as a value."]}, "run_times": {"this_property": ["Our DFT code, r²SCAN+rVV10 single point with density of states (13 atoms, 108 k-points, 676-point k-mesh for the density of states): 67 s on 16 vCPUs (AMD EPYC)."]}}